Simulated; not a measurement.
{"formula": "HgGaAlSe4", "space_group": "I-4", "property": "electric field gradients and quadrupole couplings", "method": {"name": "r²SCAN+rVV10", "program": "dft", "known_error": "These runs use's own PAW data, which differ from the ground state's."}, "notes": ["The gradients are for atoms at rest. Vzz is the tensor's principal value of largest size. A coupling is the size of eQVzz/h, for the isotope's tabulated quadrupole moment Q (Stone, IAEA, INDC(NDS)-0833, 2021).", "Spin–orbit coupling is left out, which can move the gradients at and beside Hg. In our tests it moved some heavy elements' by next to nothing, and Bi's in Bi₂Se₃ by over half.", "We haven't compared a gradient at Hg with measurement, so the known error doesn't cover it.", "The remaining notes are on the crystal's structure and ground state.", "The gap in r²SCAN+rVV10 is typically 20 to 30% too narrow, by our tests.", "With spin–orbit coupling a gap in r²SCAN+rVV10 is usually too narrow, so it needn't be nearer the real one than the gap without."], "structure": {"cell": {"a": 5.765, "c": 10.738}, "sites": [["Hg", "2a", 0, 0, 0], ["Ga", "2b", 0, 0, 0.5], ["Al", "2c", 0, 0.5, 0.25], ["Se", "8g", 0.2248, 0.2373, 0.6404]], "relaxed_in": "r²SCAN+rVV10", "starting_structure": "a calculated one, made by putting other elements into a structure from the Materials Project or the Crystallography Open Database and relaxing it with the learned potential PET-OMat"}, "values": {"sites": {"Hg": {"Vzz_1e21_V_per_m2": 4.27, "asymmetry": 0.0, "Vzz_axis": "along c", "isotope": "201Hg", "quadrupole_coupling_size_MHz": 39.9, "highest_NQR_line_MHz": 20.0}, "Ga": {"Vzz_1e21_V_per_m2": -1.59, "asymmetry": 0.0, "isotope": "69Ga", "quadrupole_coupling_size_MHz": 6.56, "highest_NQR_line_MHz": 3.28}, "Al": {"Vzz_1e21_V_per_m2": 0.71, "asymmetry": 0.0, "isotope": "27Al", "quadrupole_coupling_size_MHz": 2.51, "highest_NQR_line_MHz": 0.752}, "Se": {"Vzz_1e21_V_per_m2": -15.7, "asymmetry": 0.57}}}, "ground_state": {"method": "r²SCAN+rVV10", "program": "dft", "energy_above_hull_meV_per_atom": 1, "magnetic_order": "none"}, "run_times": {"this_property": ["r²SCAN+rVV10 single point with electric field gradients (7 atoms, 245 k-points): 21 s on 4 vCPUs (Intel Xeon)."]}}